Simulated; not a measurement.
{"material": "amorphous Ba₀.₇Sc₀.₃O₁.₁₅ on GaAs", "family": "amorphous insulators on silicon, germanium and other cubic channels", "design": {"channel": "GaAs", "host": "Ba", "guest": "Sc", "share": 0.3, "nitrogen": 0}, "what": "one periodic stack of amorphous Ba₀.₇Sc₀.₃O₁.₁₅ and GaAs(001), with two interfaces", "formula": "Ba38Ga48Sc16As40O74", "method": "A stack is periodic, with two abrupt interfaces on GaAs(001), and has no native oxide, interlayer, hydrogen or fixed charge. Both of the channel's faces end in Ga. The insulator has just enough extra anions to take the electrons of the faces' cut bonds. The insulator was melted and quenched between the faces by the learned potential PET-MAD, with every mass set to 25 u, under restraints that keep the channel whole, its back bonds free of anions, the anions apart and the film unpolarised. Then r²SCAN relaxed it for up to about eight steps at one k-point, with the channel's inner planes held, and lined up the two sides by the potentials at their atoms. The insulator's edges are medians over 6 cells of the glass alone, which PET-MAD quenched and r²SCAN relaxed. They are from PBE0 with 1/ε∞ of exact exchange, in one snapshot of PET-MAD's zero-point and 300 K vibrations. The channel's edges are HSE06's at r²SCAN's lattice, with the valence edge raised as spin–orbit coupling raises r²SCAN's. The code is our DFT code, but for the channel's lattice and spin–orbit shift and the glass's ε∞, which are VASP's.", "check_against_measurements": {"summary": "This method failed its check, against internal photoemission from one group on 12 channels and photoemission from seven groups on silicon. Between channels, a change in the insulator's conduction edge over the channel's valence edge was 0.68 eV off (root mean square), where 0.5 was allowed and predicting no change gives 0.70. A change of insulator was 0.69 eV off for electrons, against 0.64, and 0.87 for holes, against 0.92. Without silica, both were about twice as far off as predicting no change. Against internal photoemission, the conduction edges of insulators other than silica lay 0.5 eV too low on silicon, on average, and 0.5 eV too high on germanium. Barriers for holes were 0.7 eV too high on average, and Al₂O₃'s and HfO₂'s on silicon 0.9 to 2.3 eV too high. Nine of the alloy channels weren't compared, SiGe among them. The channel's gap, which the barrier for electrons subtracts, is unchecked, as are the density, the permittivity and the bonds.", "properties": {}}, "caveats": ["The potential feels no long-range field, and it sets where the ions near the interface end up, and so the interface's dipole. Melting eight pairs again in r²SCAN moved their mean barriers by up to 0.7 eV, and the standard errors leave that out.", "A stack has a gap if r²SCAN gives it over 0.3 eV at its one k-point. The others are averaged in, and the mean is unsound if they are the majority.", "By our own rule, a cell is partly crystallised if its cations' strongest Bragg peak is over half a perfect crystal's. Glassy ones have 0.15 to 0.4 of it, and some lie between.", "The hybrid's gaps of these glasses can miss those of real films by about 2 eV either way. Silica's is 9.9 eV against a measured 8.9 (Afanas'ev and Stesmans, 2000)."], "this_stack": {"electron_barrier_ev": 1.322, "hole_barrier_ev": 1.907, "r2scan_gap_at_one_k_point_ev": 1.68}, "mean_of_all_stacks": {"electron_barrier_ev": 1.27, "hole_barrier_ev": 1.96, "percent_with_a_gap": 90.0}, "partly_crystallised": false, "strongest_bragg_peak_of_the_cations": 0.255, "mean_atom_of_the_channel_faces": {"bonds_to_insulator_anions": 1.875, "bonds_to_insulator_cations": 0.0, "bonds_along_the_face": 0.0, "share_with_under_four_bonds": 0.125}, "largest_force_left_ev_angstrom": 0.182, "quench_ps": 13.8, "structure_from_learned_potential": {"lattice_angstrom": [[11.336, 0.0, 0.0], [0.0, 11.336, 0.0], [0.0, 0.0, 37.725]], "sites_fractional": [["Ga", 0.9997, 0.0022, 0.3715], ["Ga", 0.2848, 0.2898, 0.3845], ["Ga", 0.0228, 0.5276, 0.3763], ["Ga", 0.2512, 0.7266, 0.3776], ["Ga", 0.5155, 0.0231, 0.3785], ["Ga", 0.728, 0.2495, 0.3779], ["Ga", 0.5007, 0.5002, 0.3715], ["Ga", 0.7212, 0.7094, 0.3781], ["As", 0.1325, 0.3774, 0.3426], ["As", 0.3714, 0.1329, 0.3419], ["As", 0.1327, 0.8725, 0.3397], ["As", 0.3743, 0.6243, 0.3357], ["As", 0.6286, 0.3772, 0.3358], ["As", 0.8716, 0.1341, 0.3405], ["As", 0.6226, 0.871, 0.3428], ["As", 0.8743, 0.6251, 0.3388], ["Ga", 0.0049, 0.2538, 0.3021], ["Ga", 0.2525, 0.0054, 0.3017], ["Ga", 0.9995, 0.7518, 0.301], ["Ga", 0.248, 0.4976, 0.3003], ["Ga", 0.4985, 0.2486, 0.3012], ["Ga", 0.7479, 0.9973, 0.3024], ["Ga", 0.5014, 0.7539, 0.3009], ["Ga", 0.7537, 0.502, 0.2998], ["As", 0.125, 0.125, 0.2629], ["As", 0.375, 0.375, 0.2629], ["As", 0.125, 0.625, 0.2629], ["As", 0.375, 0.875, 0.2629], ["As", 0.625, 0.125, 0.2629], ["As", 0.875, 0.375, 0.2629], ["As", 0.625, 0.625, 0.2629], ["As", 0.875, 0.875, 0.2629], ["Ga", 0.0, 0.0, 0.2254], ["Ga", 0.25, 0.25, 0.2254], ["Ga", 0.0, 0.5, 0.2254], ["Ga", 0.25, 0.75, 0.2254], ["Ga", 0.5, 0.0, 0.2254], ["Ga", 0.75, 0.25, 0.2254], ["Ga", 0.5, 0.5, 0.2254], ["Ga", 0.75, 0.75, 0.2254], ["As", 0.125, 0.375, 0.1878], ["As", 0.375, 0.125, 0.1878], ["As", 0.125, 0.875, 0.1878], ["As", 0.375, 0.625, 0.1878], ["As", 0.625, 0.375, 0.1878], ["As", 0.875, 0.125, 0.1878], ["As", 0.625, 0.875, 0.1878], ["As", 0.875, 0.625, 0.1878], ["Ga", 0.0, 0.25, 0.1502], ["Ga", 0.25, 0.0, 0.1502], ["Ga", 0.0, 0.75, 0.1502], ["Ga", 0.25, 0.5, 0.1502], ["Ga", 0.5, 0.25, 0.1502], ["Ga", 0.75, 0.0, 0.1502], ["Ga", 0.5, 0.75, 0.1502], ["Ga", 0.75, 0.5, 0.1502], ["As", 0.125, 0.125, 0.1127], ["As", 0.375, 0.375, 0.1127], ["As", 0.125, 0.625, 0.1127], ["As", 0.375, 0.875, 0.1127], ["As", 0.625, 0.125, 0.1127], ["As", 0.875, 0.375, 0.1127], ["As", 0.625, 0.625, 0.1127], ["As", 0.875, 0.875, 0.1127], ["Ga", 0.9979, 0.0043, 0.0758], ["Ga", 0.2474, 0.2507, 0.0745], ["Ga", 0.9953, 0.5063, 0.073], ["Ga", 0.2477, 0.753, 0.0754], ["Ga", 0.5009, 0.0012, 0.0736], ["Ga", 0.7524, 0.2491, 0.075], ["Ga", 0.5003, 0.5026, 0.0771], ["Ga", 0.7487, 0.7528, 0.0722], ["As", 0.1307, 0.386, 0.0371], ["As", 0.365, 0.1155, 0.034], ["As", 0.1227, 0.8842, 0.0372], ["As", 0.3805, 0.6302, 0.0405], ["As", 0.628, 0.3829, 0.0376], ["As", 0.8816, 0.1316, 0.0368], ["As", 0.6302, 0.888, 0.0337], ["As", 0.8682, 0.6261, 0.0302], ["Ga", 0.0272, 0.2432, 0.0012], ["Ga", 0.2085, 0.0142, 0.9913], ["Ga", 0.975, 0.7928, 0.9995], ["Ga", 0.2767, 0.4966, 0.0016], ["Ga", 0.4569, 0.2924, 0.0134], ["Ga", 0.7708, 0.0081, 0.9949], ["Ga", 0.5098, 0.7424, 0.002], ["Ga", 0.706, 0.5219, 0.9922], ["Ba", 0.5381, 0.5444, 0.8258], ["Ba", 0.148, 0.3528, 0.6048], ["O", 0.3664, 0.6823, 0.505], ["O", 0.8042, 0.7873, 0.6056], ["O", 0.7279, 0.4338, 0.951], ["O", 0.6389, 0.6586, 0.4923], ["O", 0.8024, 0.284, 0.8981], ["O", 0.3619, 0.4196, 0.5829], ["Sc", 0.7971, 0.2683, 0.9487], ["O", 0.1934, 0.3987, 0.513], ["Ba", 0.5869, 0.7404, 0.9166], ["Ba", 0.2393, 0.3491, 0.8134], ["O", 0.806, 0.1379, 0.7992], ["Ba", 0.3193, 0.6844, 0.7789], ["O", 0.0163, 0.9935, 0.4181], ["O", 0.0323, 0.8723, 0.661], ["Ba", 0.9365, 0.3998, 0.8454], ["O", 0.3464, 0.2197, 0.8949], ["O", 0.751, 0.3046, 0.4229], ["O", 0.8791, 0.5871, 0.6628], ["Sc", 0.4768, 0.1975, 0.8604], ["Ba", 0.6854, 0.8861, 0.7706], ["O", 0.0625, 0.201, 0.8366], ["O", 0.9005, 0.1328, 0.6594], ["Sc", 0.0453, 0.501, 0.5163], ["O", 0.2239, 0.7927, 0.5717], ["O", 0.551, 0.2771, 0.6791], ["Ba", 0.1075, 0.0736, 0.6904], ["O", 0.2872, 0.8455, 0.7293], ["O", 0.8724, 0.8967, 0.9751], ["O", 0.0013, 0.2162, 0.5614], ["Ba", 0.0145, 0.6811, 0.6137], ["O", 0.13, 0.6352, 0.3953], ["O", 0.203, 0.5158, 0.7483], ["O", 0.3159, 0.1823, 0.7126], ["O", 0.1903, 0.9293, 0.4967], ["Sc", 0.9774, 0.1753, 0.7904], ["Ba", 0.8122, 0.9104, 0.6623], ["O", 0.3127, 0.5471, 0.8387], ["O", 0.8279, 0.8174, 0.8184], ["Sc", 0.948, 0.8583, 0.922], ["Ba", 0.6759, 0.5966, 0.6334], ["O", 0.4708, 0.0022, 0.4252], ["O", 0.4633, 0.0258, 0.6493], ["O", 0.6165, 0.6456, 0.9783], ["O", 0.1987, 0.5576, 0.6416], ["Ba", 0.5365, 0.7878, 0.4427], ["O", 0.9826, 0.6607, 0.7396], ["O", 0.962, 0.489, 0.4191], ["Ba", 0.2481, 0.9869, 0.4331], ["O", 0.547, 0.7095, 0.7686], ["O", 0.2342, 0.2325, 0.4271], ["O", 0.0494, 0.5813, 0.8151], ["Ba", 0.9952, 0.7642, 0.4383], ["O", 0.9976, 0.3491, 0.7762], ["Sc", 0.0428, 0.5172, 0.7665], ["Sc", 0.4697, 0.1296, 0.6925], ["O", 0.0083, 0.7265, 0.8845], ["Ba", 0.3236, 0.0128, 0.5955], ["Ba", 0.7872, 0.0593, 0.8662], ["Ba", 0.7859, 0.3223, 0.6766], ["O", 0.5432, 0.5417, 0.8966], ["O", 0.7385, 0.5018, 0.7263], ["Ba", 0.3046, 0.0447, 0.7663], ["O", 0.4954, 0.6064, 0.6878], ["O", 0.3384, 0.1871, 0.5439], ["O", 0.5902, 0.3375, 0.8546], ["Ba", 0.5177, 0.2341, 0.4433], ["Sc", 0.5798, 0.5762, 0.7341], ["O", 0.599, 0.6049, 0.3961], ["Ba", 0.9755, 0.2834, 0.4366], ["Sc", 0.853, 0.7176, 0.8601], ["O", 0.3767, 0.3805, 0.982], ["O", 0.1286, 0.1446, 0.9781], ["O", 0.1779, 0.1371, 0.6239], ["Sc", 0.2178, 0.7754, 0.5194], ["O", 0.4747, 0.4242, 0.5008], ["O", 0.3176, 0.7642, 0.42], ["Ba", 0.7727, 0.7108, 0.5464], ["Ba", 0.0211, 0.8357, 0.7856], ["O", 0.002, 0.0001, 0.8995], ["O", 0.0583, 0.7627, 0.9579], ["Ba", 0.276, 0.5419, 0.4531], ["Ba", 0.5226, 0.2782, 0.6132], ["Ba", 0.4722, 0.0598, 0.9413], ["O", 0.9619, 0.3093, 0.961], ["O", 0.5539, 0.0555, 0.8807], ["Ba", 0.3562, 0.6326, 0.603], ["O", 0.4921, 0.4521, 0.7603], ["O", 0.4048, 0.4009, 0.4003], ["Ba", 0.7559, 0.518, 0.4479], ["O", 0.4134, 0.1886, 0.8111], ["O", 0.7278, 0.7738, 0.7105], ["Sc", 0.3515, 0.3574, 0.5342], ["O", 0.7104, 0.1126, 0.962], ["Sc", 0.8377, 0.6348, 0.7107], ["O", 0.0941, 0.6602, 0.4959], ["O", 0.6143, 0.144, 0.3892], ["Ba", 0.2092, 0.9344, 0.8744], ["O", 0.7091, 0.3769, 0.6151], ["O", 0.2522, 0.9515, 0.9484], ["O", 0.9171, 0.4126, 0.4933], ["Ba", 0.0119, 0.5427, 0.939], ["Ba", 0.4803, 0.8372, 0.6977], ["Ba", 0.9878, 0.0504, 0.6045], ["Ba", 0.8303, 0.3473, 0.5563], ["Ba", 0.1066, 0.2047, 0.9092], ["O", 0.2615, 0.728, 0.9003], ["Ba", 0.1485, 0.7071, 0.6937], ["O", 0.78, 0.7457, 0.4215], ["O", 0.4283, 0.7984, 0.9636], ["Sc", 0.6785, 0.4335, 0.8934], ["Ba", 0.347, 0.4153, 0.7048], ["Sc", 0.2525, 0.7601, 0.9498], ["Sc", 0.5115, 0.5913, 0.5197], ["Ba", 0.1438, 0.1538, 0.5144], ["O", 0.7916, 0.8255, 0.8977], ["O", 0.7737, 0.5553, 0.8669], ["O", 0.1949, 0.794, 0.8258], ["O", 0.2297, 0.5791, 0.9629], ["Ba", 0.343, 0.4604, 0.9111], ["O", 0.0663, 0.0563, 0.7623], ["O", 0.1161, 0.4685, 0.885], ["O", 0.5396, 0.0431, 0.7342], ["Ba", 0.606, 0.246, 0.775], ["O", 0.9709, 0.5226, 0.5633], ["O", 0.5817, 0.6192, 0.5675], ["Sc", 0.1632, 0.6367, 0.8569]]}, "structure_after_r2scan": {"lattice_angstrom": [[11.336, 0.0, 0.0], [0.0, 11.336, 0.0], [0.0, 0.0, 37.725]], "sites_fractional": [["Ga", 0.0017, 0.0052, 0.3706], ["Ga", 0.2886, 0.2902, 0.3824], ["Ga", 0.0236, 0.5275, 0.376], ["Ga", 0.2455, 0.7353, 0.3758], ["Ga", 0.5198, 0.0204, 0.3803], ["Ga", 0.7248, 0.248, 0.3773], ["Ga", 0.5039, 0.5036, 0.3709], ["Ga", 0.7252, 0.712, 0.3791], ["As", 0.1345, 0.3791, 0.3415], ["As", 0.3754, 0.13, 0.3421], ["As", 0.1307, 0.8759, 0.3379], ["As", 0.3744, 0.6281, 0.3359], ["As", 0.627, 0.3765, 0.3351], ["As", 0.8713, 0.1352, 0.3397], ["As", 0.6252, 0.8713, 0.3431], ["As", 0.8725, 0.6225, 0.3388], ["Ga", 0.006, 0.2548, 0.3018], ["Ga", 0.2545, 0.0076, 0.3013], ["Ga", 0.9976, 0.7495, 0.301], ["Ga", 0.2502, 0.4997, 0.3002], ["Ga", 0.4979, 0.2475, 0.301], ["Ga", 0.7482, 0.997, 0.3024], ["Ga", 0.5031, 0.7553, 0.3012], ["Ga", 0.7529, 0.5011, 0.2996], ["As", 0.125, 0.125, 0.2629], ["As", 0.375, 0.375, 0.2629], ["As", 0.125, 0.625, 0.2629], ["As", 0.375, 0.875, 0.2629], ["As", 0.625, 0.125, 0.2629], ["As", 0.875, 0.375, 0.2629], ["As", 0.625, 0.625, 0.2629], ["As", 0.875, 0.875, 0.2629], ["Ga", 0.0, 0.0, 0.2254], ["Ga", 0.25, 0.25, 0.2254], ["Ga", 0.0, 0.5, 0.2254], ["Ga", 0.25, 0.75, 0.2254], ["Ga", 0.5, 0.0, 0.2254], ["Ga", 0.75, 0.25, 0.2254], ["Ga", 0.5, 0.5, 0.2254], ["Ga", 0.75, 0.75, 0.2254], ["As", 0.125, 0.375, 0.1878], ["As", 0.375, 0.125, 0.1878], ["As", 0.125, 0.875, 0.1878], ["As", 0.375, 0.625, 0.1878], ["As", 0.625, 0.375, 0.1878], ["As", 0.875, 0.125, 0.1878], ["As", 0.625, 0.875, 0.1878], ["As", 0.875, 0.625, 0.1878], ["Ga", 0.0, 0.25, 0.1502], ["Ga", 0.25, 0.0, 0.1502], ["Ga", 0.0, 0.75, 0.1502], ["Ga", 0.25, 0.5, 0.1502], ["Ga", 0.5, 0.25, 0.1502], ["Ga", 0.75, 0.0, 0.1502], ["Ga", 0.5, 0.75, 0.1502], ["Ga", 0.75, 0.5, 0.1502], ["As", 0.125, 0.125, 0.1127], ["As", 0.375, 0.375, 0.1127], ["As", 0.125, 0.625, 0.1127], ["As", 0.375, 0.875, 0.1127], ["As", 0.625, 0.125, 0.1127], ["As", 0.875, 0.375, 0.1127], ["As", 0.625, 0.625, 0.1127], ["As", 0.875, 0.875, 0.1127], ["Ga", 0.999, 0.0015, 0.0757], ["Ga", 0.2488, 0.2476, 0.0745], ["Ga", 0.9956, 0.5036, 0.0729], ["Ga", 0.2499, 0.7496, 0.0753], ["Ga", 0.5015, 0.9988, 0.0735], ["Ga", 0.7538, 0.2466, 0.075], ["Ga", 0.501, 0.5007, 0.0769], ["Ga", 0.7496, 0.7484, 0.072], ["As", 0.1286, 0.3786, 0.0374], ["As", 0.3608, 0.1059, 0.0345], ["As", 0.1179, 0.8729, 0.0379], ["As", 0.3787, 0.6238, 0.0399], ["As", 0.6258, 0.3761, 0.0382], ["As", 0.8778, 0.1233, 0.0369], ["As", 0.6269, 0.8789, 0.0339], ["As", 0.8639, 0.6159, 0.0307], ["Ga", 0.0247, 0.2331, 0.0019], ["Ga", 0.1988, 0.9979, 0.9915], ["Ga", 0.9719, 0.7777, 0.9997], ["Ga", 0.276, 0.4852, 0.0016], ["Ga", 0.4575, 0.2795, 0.0136], ["Ga", 0.768, 0.993, 0.9952], ["Ga", 0.5088, 0.7319, 0.0004], ["Ga", 0.6996, 0.5086, 0.9912], ["Ba", 0.5277, 0.4993, 0.8246], ["Ba", 0.135, 0.3242, 0.6042], ["O", 0.3651, 0.6639, 0.4984], ["O", 0.8282, 0.8282, 0.5932], ["O", 0.7231, 0.4153, 0.9515], ["O", 0.6317, 0.626, 0.4895], ["O", 0.7971, 0.2593, 0.8994], ["O", 0.3673, 0.3818, 0.5877], ["Sc", 0.7932, 0.2497, 0.95], ["O", 0.1766, 0.3826, 0.5283], ["Ba", 0.5677, 0.715, 0.9128], ["Ba", 0.2251, 0.3098, 0.8142], ["O", 0.7919, 0.0997, 0.8017], ["Ba", 0.3041, 0.6384, 0.7773], ["O", 0.0227, 0.008, 0.4169], ["O", 0.0371, 0.842, 0.6575], ["Ba", 0.9288, 0.3689, 0.8458], ["O", 0.3324, 0.1886, 0.8957], ["O", 0.7572, 0.3094, 0.4205], ["O", 0.8516, 0.613, 0.6552], ["Sc", 0.4619, 0.1596, 0.8617], ["Ba", 0.6666, 0.8408, 0.772], ["O", 0.0501, 0.1649, 0.838], ["O", 0.8732, 0.0826, 0.6641], ["Sc", 0.0341, 0.4835, 0.5163], ["O", 0.2152, 0.7567, 0.5679], ["O", 0.5235, 0.226, 0.6766], ["Ba", 0.0893, 0.0379, 0.6899], ["O", 0.273, 0.7995, 0.7294], ["O", 0.8691, 0.8811, 0.9758], ["O", 0.9711, 0.2061, 0.5628], ["Ba", 0.011, 0.6775, 0.6052], ["O", 0.1222, 0.6454, 0.3925], ["O", 0.1962, 0.4579, 0.7495], ["O", 0.2972, 0.1365, 0.7141], ["O", 0.1648, 0.9008, 0.4929], ["Sc", 0.9633, 0.134, 0.7923], ["Ba", 0.8087, 0.8588, 0.6605], ["O", 0.3045, 0.5123, 0.8389], ["O", 0.8158, 0.7747, 0.8177], ["Sc", 0.9351, 0.8286, 0.922], ["Ba", 0.6528, 0.5369, 0.6325], ["O", 0.4724, 0.992, 0.426], ["O", 0.4321, 0.9739, 0.6502], ["O", 0.6155, 0.6351, 0.9773], ["O", 0.1733, 0.5328, 0.6359], ["Ba", 0.5238, 0.7698, 0.4437], ["O", 0.9727, 0.6086, 0.7355], ["O", 0.9876, 0.4767, 0.4199], ["Ba", 0.2523, 0.9907, 0.4358], ["O", 0.533, 0.6584, 0.7683], ["O", 0.2448, 0.2363, 0.4261], ["O", 0.0473, 0.5443, 0.8128], ["Ba", 0.005, 0.7792, 0.441], ["O", 0.9817, 0.308, 0.7777], ["Sc", 0.0339, 0.471, 0.7651], ["Sc", 0.445, 0.0799, 0.6926], ["O", 0.9957, 0.6955, 0.8842], ["Ba", 0.2862, 0.9724, 0.5978], ["Ba", 0.7725, 0.0344, 0.8687], ["Ba", 0.7523, 0.2604, 0.6772], ["O", 0.5327, 0.5099, 0.8969], ["O", 0.7252, 0.4639, 0.7131], ["Ba", 0.2852, 0.9959, 0.7677], ["O", 0.4795, 0.5622, 0.6867], ["O", 0.3145, 0.1608, 0.5467], ["O", 0.5765, 0.2978, 0.8578], ["Ba", 0.5059, 0.246, 0.4435], ["Sc", 0.572, 0.5326, 0.7315], ["O", 0.6046, 0.6049, 0.3958], ["Ba", 0.9793, 0.2631, 0.4319], ["Sc", 0.8386, 0.6841, 0.8608], ["O", 0.3772, 0.3697, 0.9832], ["O", 0.1261, 0.1327, 0.9797], ["O", 0.1522, 0.1125, 0.6249], ["Sc", 0.2139, 0.7505, 0.5155], ["O", 0.4638, 0.3921, 0.5034], ["O", 0.3059, 0.7666, 0.4194], ["Ba", 0.7564, 0.7018, 0.5455], ["Ba", 0.007, 0.7867, 0.7837], ["O", 0.9871, 0.9702, 0.8997], ["O", 0.0523, 0.7422, 0.9582], ["Ba", 0.2497, 0.5361, 0.4463], ["Ba", 0.5042, 0.2178, 0.6106], ["Ba", 0.4601, 0.027, 0.943], ["O", 0.9584, 0.2938, 0.9612], ["O", 0.5378, 0.0165, 0.8819], ["Ba", 0.3463, 0.5993, 0.6026], ["O", 0.4972, 0.4008, 0.7578], ["O", 0.4047, 0.4041, 0.3983], ["Ba", 0.7766, 0.5154, 0.4459], ["O", 0.3977, 0.1474, 0.8125], ["O", 0.714, 0.7347, 0.7139], ["Sc", 0.3417, 0.3299, 0.5385], ["O", 0.7058, 0.0957, 0.9625], ["Sc", 0.8254, 0.6026, 0.706], ["O", 0.0948, 0.6342, 0.4925], ["O", 0.6134, 0.1446, 0.3912], ["Ba", 0.1895, 0.9063, 0.8714], ["O", 0.6937, 0.3275, 0.614], ["O", 0.2397, 0.9326, 0.9492], ["O", 0.9339, 0.3713, 0.4907], ["Ba", 0.0069, 0.5208, 0.9387], ["Ba", 0.4669, 0.7929, 0.6976], ["Ba", 0.9486, 0.0324, 0.604], ["Ba", 0.804, 0.3366, 0.552], ["Ba", 0.096, 0.1728, 0.9099], ["O", 0.2519, 0.7062, 0.8993], ["Ba", 0.135, 0.6707, 0.6899], ["O", 0.7908, 0.745, 0.4218], ["O", 0.4231, 0.7847, 0.9624], ["Sc", 0.6682, 0.4032, 0.8939], ["Ba", 0.3396, 0.3649, 0.7049], ["Sc", 0.2445, 0.7409, 0.9489], ["Sc", 0.5021, 0.5645, 0.517], ["Ba", 0.1117, 0.1517, 0.5173], ["O", 0.778, 0.7929, 0.8986], ["O", 0.7612, 0.521, 0.8653], ["O", 0.1852, 0.7594, 0.8241], ["O", 0.226, 0.5618, 0.9624], ["Ba", 0.3326, 0.4287, 0.9107], ["O", 0.052, 0.0124, 0.7649], ["O", 0.1072, 0.4423, 0.8848], ["O", 0.5198, 0.9987, 0.7347], ["Ba", 0.5873, 0.1909, 0.7757], ["O", 0.9225, 0.5291, 0.5546], ["O", 0.5661, 0.5979, 0.5658], ["Sc", 0.1557, 0.6043, 0.8559]]}, "definitions": "The barrier for holes is the channel's valence edge less the insulator's, and that for electrons is the insulator's conduction edge less the channel's. By our own rule, the glass's valence edge passes over one filled level for every 20 anions, which in oxides usually puts it 0.2 to 0.7 eV under the highest, and with nitrogen can put it further. Its conduction edge passes over up to as many empty levels that are spread over fewer than ten atoms.", "run_times": ["r²SCAN and HSE06 on the channel's crystal in our DFT code (8 atoms): 46 s on 16 vCPUs (Intel Xeon).", "melt, quench and vibrations of the glass with PET-MAD, 6 runs (99 atoms): 1,649 to 1,700 s each on 4 vCPUs (AMD EPYC).", "r²SCAN relaxation of the glass in our DFT code, 6 runs (99 atoms): 242 to 866 s each on 16 vCPUs (AMD EPYC).", "levels of the glass in our DFT code, once with HSE06 and twice with dielectric-dependent PBE0, 6 runs (99 atoms): 362 to 1,234 s each on 16 vCPUs (AMD EPYC, Intel Xeon).", "melt and quench of the insulator on the channel with PET-MAD, 10 runs (216 atoms): 477 to 1,431 s each on 16 vCPUs (AMD EPYC, Intel Xeon).", "r²SCAN relaxation of the stack in our DFT code, 10 runs (216 atoms): 334 to 877 s each on 16 vCPUs (AMD EPYC, Intel Xeon)."]}